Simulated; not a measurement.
{"formula": "Sc3AsSe2", "space_group": "Immm", "property": "band gap", "method": {"name": "HSE06, without phonons or spin–orbit coupling", "program": "dft", "known_error": "In our tests HSE06 closed several narrow gaps, of up to 0.3 eV, and an optical one of 0.75 eV. A zero can also be false where the real crystal has a lower symmetry."}, "notes": ["The calculation keeps the crystal's symmetry, so it could miss a gap that needs orbitals or charges to order, or atoms to pair."], "values": {"band_gap_eV": 0.0}, "structure": {"cell": {"a": 3.865, "b": 5.448, "c": 11.657}, "sites": [["Sc", "2a", 0, 0, 0], ["Sc", "4i", 0, 0, 0.3431], ["As", "2d", 0.5, 0, 0.5], ["Se", "4j", 0.5, 0, 0.1691]], "relaxed_in": "r²SCAN", "starting_structure": "a calculated one from the Alexandria database"}, "ground_state": {"method": "r²SCAN", "program": "dft", "energy_above_hull_meV_per_atom": 6, "band_gap_eV": 0.0, "magnetic_order": "none"}, "run_times": {"this_property": ["HSE06 single point with band energies (6 atoms, 135 k-points, bands at 7 k-points): 2.8 min on 16 vCPUs (Intel Xeon)."]}}